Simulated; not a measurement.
{"formula": "LaNbPO", "space_group": "P4/nmm", "property": "optical response and colour of a metal", "method": {"name": "r²SCAN", "program": "dft", "known_error": "In our tests on 21 metals, its reflectance near 633 nm missed the measured one by 4 percentage points in the median, but by 19 to 28 in copper, TiN and AuAl₂, and in an earlier test by 38 in VN."}, "notes": ["The spectrum is that of independent particles, without local fields or spin–orbit coupling. The free electrons' damping isn't calculated, but taken as 0.1 eV. The transitions between bands are smeared by 0.1 eV, and their lifetimes, which would smooth peaks and dips, are left out.", "A reflectance is a flat surface's at normal incidence, and the colour is that of its mirror reflection in daylight. They and ε are means over polarisations. The film is free-standing and has that mean ε, and the sunlight is AM1.5G. The sphere is far smaller than the wavelength, and a value for a range is a mean over photon energy. The dip is the lowest clear local minimum from 390 to 750 nm, and its place is only rough.", "r²SCAN misplaces the f levels of La, so the transitions from or to them are unreliable.", "The lowest plasmon is taken as the first energy at which ε₁ rises through zero with an ε₂ under 2, or under 5 if that zero is sharp. The strongest peak of energy loss can lie far higher. Over 8 eV ε₁ often grazes zero, so the plasmon can be many eV wide, and another zero could have counted. Its energy hasn't been tested against measurement."], "structure": {"origin_choice": 2, "cell": {"a": 4.046, "c": 9.265}, "sites": [["La", "2c", 0.25, 0.25, 0.367], ["Nb", "2a", 0.75, 0.25, 0], ["P", "2c", 0.25, 0.25, 0.8289], ["O", "2b", 0.75, 0.25, 0.5]], "relaxed_in": "r²SCAN", "starting_structure": "a calculated one from the Open Quantum Materials Database"}, "values": {"unscreened_plasma_energy_of_free_electrons_eV": 3.14, "least_unscreened_plasma_energy_over_polarisations_eV": 0.59, "polarisation_of_plasmon_and_onset": "across c", "lowest_plasmon_eV": 15.36, "interband_onset_eV": null, "reflectance_percent": {"450 nm": 49, "550 nm": 38, "633 nm": 33, "650 nm": 32}, "permittivity_at_633_nm": {"ε1": 9.8, "ε2": 5.7}, "dip_in_reflectance": {"wavelength_nm": 740, "reflectance_percent": 31}, "interband_ε2": {"0.5 eV": 7.4, "0.75 eV": 3.4, "1 eV": 5.8, "1.25 eV": 7.0, "1.5 eV": 6.1, "2 eV": 5.7, "3 eV": 7.9, "5 eV": 11}, "colour_CIELAB": {"L*": 68, "a*": -4, "b*": -10, "C*": 11}, "sunlight_absorbed_by_an_opaque_piece_percent": 62, "daylight_through_a_10_nm_film_percent": 39, "width_of_hyperbolic_range_eV": 0.48, "absorption_of_a_small_sphere_in_water_um2_per_um3": {"400 to 700 nm": 13, "700 to 1350 nm": 5.9}, "mean_interband_ε2_from_800_to_2500_nm": 5.7}, "ground_state": {"method": "r²SCAN", "program": "dft", "energy_above_hull_meV_per_atom": 65, "magnetic_order": "none"}, "notes_on_the_results": {"notes": ["The free electrons' plasma energy is 3.14 eV (3.8 across c and 0.6 along c). The plasmon is given for light polarised across c, where the crystal conducts best. That polarisation's ε₁ first rises through zero at 0.90 eV, but with an ε₂ of 7.6 that is too damped to count as a plasmon. The lowest zero that is sharp, or has little loss, is the plasmon at 15.36 eV.", "Up to 8 eV, the mean ε₂ of the transitions between bands has local peaks of 7.3 at 1.2 eV, 17 at 2.6 eV, 11 at 5.0 eV and 7.7 at 6.9 eV. For light polarised across c, the ε₂ of the transitions between bands is already over 1 at 0.3 eV, the lowest energy that is looked at, so no onset is given. A clear window, in which it stays under 1 just above the plasmon, is looked for only where the plasmon lies under 5 eV.", "Between 0.5 and 5 eV, a small sphere of it in water absorbs with its most prominent peak at 3.36 eV, where its cross-section for each volume is 41 μm² per μm³ and ε is −1.0 + 5.1i for the polarisation that absorbs most. The sphere's plasmon needs ε₁ near −3.5 and a small ε₂.", "From 0.3 eV, the lowest energy that is looked at, to 0.78 eV the crystal is hyperbolic: ε₁ is negative for one polarisation and positive for another, and in both larger in size than ε₂. The loss matters least at 0.64 eV, where ε is −21 + 11i across c and 4.7 + 2.2i along c. Its upper end is set by the negative ε₁, and just beyond it ε is −7.6 + 7.7i across c."]}, "run_times": {"this_property": ["r²SCAN single point with independent-particle optics (8 atoms, 384 k-points, 192-point k-mesh for the optics, 115 bands, k·p interpolation between the k-points): 57 s on 4 vCPUs (AMD EPYC)."]}}